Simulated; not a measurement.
{"formula": "Cs4Mn3SnCl12", "space_group": "Im-3m", "property": "magnetic ordering temperature, exchange couplings and magnons", "method": {"name": "r²SCAN+U+rVV10 (U = 1.7 eV on Mn) fit to collinear orders' energies, with a classical Monte Carlo", "program": "The DFT code and UppASD 6.0.2", "known_error": "On oxides and fluorides with a U it was mostly too low, and came within a quarter of the measured ordering temperature for 7 of 9 in our first test but only 1 of 11 in a second, where it gave 0.1 to 2 times the measured one, and it was far too high for a ferromagnetic iodide."}, "notes": ["The couplings are from the energies of collinear orders, with the relaxed crystal held. 9 runs were made, in cells of up to 40 atoms. The k-meshes have 16 to 27 points.", "The magnons are from linear spin-wave theory without anisotropy.", "The Curie–Weiss temperature is much rougher than an ordering temperature, and can have the wrong sign where couplings compete.", "A coupling's neighbours are the number of such pairs that an atom of its first site has, on average.", "With the same couplings, quantum spins S would have mean-field and Curie–Weiss temperatures (S + 1)/S times as large as these classical ones.", "With a U the couplings and magnons may still be too strong. Classical spins order too low, which can hide that in the temperature.", "The values leave out spin–orbit coupling.", "The remaining notes are on the crystal's structure and ground state.", "In our tests on five chlorides and bromides, the gap in r²SCAN with a U was up to 1.5 eV too narrow.", "With spin–orbit coupling a gap in r²SCAN+U+rVV10 is usually too narrow, so it needn't be nearer the real one than the gap without.", "r²SCAN+U+rVV10 can choose the wrong magnetic order, or give one to a crystal that really has none."], "caution": "The crystal's structure or ground state is in some doubt; see the notes after the results.", "structure": {"cell": {"a": 10.399}, "sites": [["Cs", "8c", 0.25, 0.25, 0.25], ["Mn", "6b", 0, 0.5, 0.5], ["Sn", "2a", 0, 0, 0], ["Cl", "12d", 0.25, 0, 0.5], ["Cl", "12e", 0.2638, 0, 0]], "relaxed_in": "r²SCAN+U+rVV10 (U = 1.7 eV on Mn)", "starting_structure": "a calculated one from the Alexandria database"}, "values": {"neel_temperature_K": 47, "mean_field_temperature_K": 73, "curie_weiss_temperature_K": -70, "model_keeps_the_order": true, "magnon_bandwidth_meV": 7.6, "fastest_magnon_speed_km_per_s": 3.5, "mean_spins_with_what_they_induce_μB": {"Mn": 5.0}, "chief_couplings": [{"pair": "Mn–Mn", "distance_Å": 5.2, "neighbours": 4, "spins": "opposed", "J_meV": -4.57}, {"pair": "Mn–Mn", "distance_Å": 7.35, "neighbours": 8, "spins": "parallel", "J_meV": 0.05}, {"pair": "Mn–Mn", "distance_Å": 9.01, "neighbours": 8, "spins": "opposed", "J_meV": -0.02}]}, "ground_state": {"method": "r²SCAN+U+rVV10", "program": "dft", "energy_above_hull_meV_per_atom": 15, "magnetic_order": "antiferromagnetic"}, "notes_on_the_results": {"notes": ["They are fitted to E = −Σ J e·e over pairs of unit vectors, so a positive J favours parallel spins. There are 3 couplings, out to 9.0 Å, which take in those of longer bonds. The fit misses the energies by 0.01 meV per spin, where those energies span 18 meV per spin.", "All of one atom's couplings add up to: Mn +18.8 meV. In such a sum each counts as positive where it favours this order. In the model, parallel spins lie 18 meV per spin above this order, with the structure held.", "In the model this order is stable against every small turn, so no spiral, canting or other order lies lower.", "The remaining notes are on the crystal's structure and ground state.", "The ground state's band edges weren't searched for again with spin–orbit coupling, so its gap with that may be too wide."]}, "run_times": {"this_property": ["r²SCAN+U+rVV10 single point, 7 runs (40 atoms, spin-polarised): from 13 s (3×3×3 k-mesh) to 32 s (16 k-points) on 16 vCPUs (Intel Xeon), summing to 2.5 min.", "r²SCAN+U+rVV10 single point, 2 runs (20 atoms, 3×3×3 k-mesh, spin-polarised): 20 to 27 s each on 4 vCPUs (Intel Xeon).", "UppASD, classical Heisenberg Monte Carlo temperature scan with the model's ground state and spin waves (6 spins and 60 couplings per cell, supercells of some thousands of spins): 19 s on 16 vCPUs (Intel Xeon).", "Together these used 49 vCPU-minutes."]}}